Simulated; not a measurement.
{"formula": "MgZnSe2", "space_group": "Pmc2_1", "property": "point defect", "of": {"defect": "Mg vacancy"}, "method": {"name": "HSE06 supercell at one k-point, with the atoms held where r²SCAN+rVV10 left them after a search in PBEsol, and corrected for its size", "program": "VASP 6.6.1, with our DFT code for the band gap and the permittivities, and pydefect 0.10.1 for the correction", "known_error": "This sort of defect wasn't checked systematically, but donors' levels deeper than 0.1 eV were 0.3 eV from measured ones on average, and anion vacancies' 0.5 eV; it binds localised holes less deeply than our study in r²SCAN, by up to 2 eV in the widest gaps."}, "notes": ["Charges from +4 to −2 were calculated, in a supercell of 48 atoms whose images lie 9.8 Å apart. There, at one mean-value k-point, away from Γ, VASP relaxed 49 defect structures with PBEsol, and then, with r²SCAN+rVV10, the best at each charge that the defect held. A relaxation stops, often at its first step in the second functional, once it is predicted to gain under 4 meV more in the first or 8 meV in the second, and that gain is counted. One that runs out of steps may have up to 50 meV left. The size correction (after Kumagai and Oba) uses a static permittivity of 7.6 to 8.1 by axis.", "VASP then ran HSE06 on six of the defect's structures and on the perfect cell, with the atoms held. Those are the states that were stable in r²SCAN or might become so, and the hybrid hasn't tested any other charge. The valence-band top is the perfect cell's highest level, moved by r²SCAN's step from its k-point to the true top, and the gap of 3.0 eV is HSE06's by our DFT code.", "The remaining notes are on the crystal's structure and ground state.", "The gap in r²SCAN+rVV10 is typically 20 to 30% too narrow, by our tests."], "caution": "Some of these results are doubtful; see the notes after them.", "structure": {"cell": {"a": 4.081, "b": 7.11, "c": 6.685}, "sites": [["Mg", "2a", 0, 0.1706, 0], ["Zn", "2b", 0.5, 0.3363, 0.4994], ["Se", "2a", 0, 0.1738, 0.3841], ["Se", "2b", 0.5, 0.3436, 0.8662]], "relaxed_in": "r²SCAN+rVV10", "starting_structure": "a calculated one from the Alexandria database"}, "values": {"host_band_gap_eV": 3.0, "stable_charges": [2, 0, -1, -2], "further_charges_may_be_stable": true, "transition_levels": [{"charges": "+2/0", "above_valence_band_eV": 0.75, "below_conduction_band_eV": 2.25}, {"charges": "0/-1", "above_valence_band_eV": 1.16, "below_conduction_band_eV": 1.84}, {"charges": "-1/-2", "above_valence_band_eV": 1.17, "below_conduction_band_eV": 1.83}]}, "ground_state": {"method": "r²SCAN+rVV10", "program": "our DFT code", "energy_above_hull_meV_per_atom": 27, "magnetic_order": "none"}, "notes_on_the_results": {"notes": ["As the Fermi level rises through the gap, the defect's charge goes from +2 to 0, then −1, then −2. (+2/0) lies 0.75 eV above the valence-band top and 2.25 eV below the conduction-band bottom. It takes more than one electron at once, and there the charge +1 lies at most 0.75 eV higher (which is what a free hole adds to the charge of 0), so the size of any negative U isn't known. (0/−1) lies 1.16 eV above the valence-band top and 1.84 eV below the conduction-band bottom. (−1/−2) lies 1.17 eV above the valence-band top and 1.83 eV below the conduction-band bottom.", "Counting from the valence-band top, the study from r²SCAN+rVV10's energies, in the same gap, has (+2/−1) unsettled at 0.63 eV; (−1/−2) at 1.52 eV. That study's energy at a charge of −1 isn't plain r²SCAN's, whose self-interaction tends to spread a carrier. The trapped hole's energy is taken from its orbital, as calculated in the same structure without that carrier.", "At a charge of −2, its 4 nearest Se (at first 2.56 Å away) move about 0.15 Å inwards. At a charge of −1, with one unpaired electron and 67% of the atoms' spin on one Se, its 4 nearest Se (at first 2.56 Å away) move by up to 0.1 Å outwards and 0.2 Å inwards. At a charge of 0, its 4 nearest Se (at first 2.56 Å away) move by 0.1 to 0.6 Å inwards, and two Se have formed a bond of 2.43 Å. At a charge of +2, one Se atom nearby moves 3.1 Å, into the empty site, and then has 3 Se at 2.52 to 2.70 Å.", "With self-interaction taken out, the study in r²SCAN traps a hole 1.52 eV from the valence-band top, at a charge of −1. Methods can differ by half an eV or more on such a carrier, even on one structure.", "At a charge of 0 at least one starting structure didn't settle, or rearranged the whole cell, and is left out. At a charge of 0 or above, the vacancy's holes can bond the anions around it in many ways. So further starting structures brought those anions together, or moved one towards the empty site. The most promising new structures, if any, were also relaxed in r²SCAN+rVV10, and count where it finds them clearly lower. A still lower one isn't ruled out.", "At a charge of +2 it has in effect become Se on Mg's site beside a vacancy of Se. No barrier to that change was calculated, so a plain vacancy may persist, with other levels. Only the nearest neighbours are listed, so longer bonds may be left out.", "The charge −1 is stable by only 0.01 eV, which is within this method's error, so it may not be stable at all. HSE06 often makes so wide a gap too narrow, by a few tenths of an eV or, in the widest, by over 2 eV, so levels may lie further from one edge or both than is given, and one just inside the true gap may be missed.", "Another form of this crystal is 3 meV per atom lower, so this one may be unstable to a distortion that this supercell can't hold."]}, "run_times": {"this_property": ["Our DFT code, r²SCAN single point, 2 runs (8 atoms): 7 s (54 k-points) and 10 s (192 k-points) on 4 vCPUs (AMD EPYC).", "Our DFT code, r²SCAN single point with band energies, 2 runs (8 atoms, 54 k-points): 8 s (bands at 4 k-points) and 16 s (bands at 78 k-points) on 4 vCPUs (AMD EPYC).", "Our DFT code, HSE06 single point (8 atoms, 54 k-points): 43 s on 16 vCPUs (Intel Xeon).", "Our DFT code, r²SCAN single point with band energies (8 atoms, 108 k-points, bands at 4 k-points): 7 s on 4 vCPUs (AMD EPYC).", "Our DFT code, r²SCAN DFPT Γ-point phonons, permittivity and Born charges with their ground state (8 atoms, 90 k-points, further k-points of its own for the field's response): 95 s on 16 vCPUs (Intel Xeon).", "pydefect, finite-size charge corrections, 57 runs: 1 to 3 s each on 4 vCPUs, summing to 1.9 min.", "Its runs, timed or not, include those on the perfect crystal, and the semilocal search for the defect's structures."]}}